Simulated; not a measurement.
{"material": "amorphous Co₇₀Hf₁₈Fe₁₂", "nominal_atomic_percent": {"Co": 70.0, "Fe": 12.0, "Hf": 18.0}, "how_its_cells_were_made": "The learned potential PET-OMat-S 1.0 cooled 4 melts of about 100 atoms (starting temperature 1800 to 2000 K) at 14 to 16 K/ps, with its pressure corrected to DFT's, to 45% of their starting temperature, and then to 300 K in a few ps. VASP, in r²SCAN at one k-point, with collinear spin from a ferromagnetic start, then relaxed each glass's atoms and volume at 0 K. So fast a quench leaves more disorder than a real glass has, and the composition may really crystallise or unmix.", "cell": "Number 4 of 4. One cell's values scatter about the glass's.", "atoms_in_the_cell": {"Co": 70, "Fe": 12, "Hf": 18}, "structure": {"method": "A learned potential's quench, relaxed in r²SCAN by VASP.", "cubic_cell_side_angstrom": 10.847, "positions_angstrom": {"Co": [[3.24, 1.22, 8.39], [1.0, 0.25, 2.52], [10.63, 3.12, 6.21], [1.35, 8.1, 5.2], [3.14, 9.95, 9.73], [8.24, 5.26, 2.81], [3.05, 5.61, 8.73], [7.99, 0.74, 1.34], [5.97, 2.04, 1.64], [7.05, 5.67, 0.06], [6.0, 2.47, 8.08], [4.15, 8.21, 5.22], [5.63, 3.57, 5.85], [5.66, 9.94, 6.26], [6.8, 6.32, 6.45], [7.06, 7.62, 8.99], [4.05, 3.29, 1.47], [9.52, 5.59, 0.97], [3.05, 10.18, 6.23], [9.84, 0.73, 6.26], [0.78, 9.08, 9.46], [8.54, 6.41, 4.84], [1.87, 4.62, 6.96], [4.36, 1.55, 10.37], [4.32, 4.41, 3.58], [10.45, 3.25, 10.39], [6.06, 8.26, 0.16], [0.22, 8.8, 2.93], [9.76, 8.36, 5.0], [3.17, 3.28, 5.24], [6.8, 1.49, 10.18], [6.34, 5.58, 4.27], [4.36, 1.37, 6.28], [2.32, 7.54, 10.19], [2.3, 2.68, 3.04], [3.48, 3.63, 9.9], [8.14, 3.39, 9.16], [1.65, 9.42, 0.91], [1.24, 10.7, 7.71], [0.05, 7.53, 0.44], [5.19, 9.11, 2.56], [4.53, 7.75, 9.36], [1.47, 3.05, 8.71], [7.75, 9.96, 10.0], [10.17, 2.09, 8.22], [5.75, 10.59, 0.57], [6.77, 3.28, 3.73], [4.69, 10.6, 4.35], [9.15, 1.31, 10.22], [2.14, 7.1, 1.68], [10.41, 4.48, 8.24], [10.68, 8.74, 7.14], [10.29, 1.58, 1.55], [3.85, 8.66, 0.78], [1.15, 4.12, 4.49], [5.99, 4.68, 2.0], [9.61, 4.19, 4.34], [2.35, 4.89, 2.3], [4.75, 2.08, 3.86], [4.42, 6.8, 3.11], [7.97, 1.06, 8.08], [6.62, 6.99, 2.12], [0.36, 6.73, 8.67], [8.34, 7.61, 0.3], [9.0, 5.71, 9.57], [8.83, 6.72, 7.44], [6.49, 0.34, 3.09], [0.18, 1.84, 4.18], [9.44, 8.19, 9.24], [5.75, 3.57, 10.59]], "Fe": [[1.8, 2.9, 0.73], [2.39, 6.2, 4.34], [5.4, 7.94, 7.27], [3.83, 3.38, 7.57], [8.93, 7.79, 2.63], [9.87, 10.54, 8.67], [0.74, 10.36, 5.24], [10.79, 3.72, 2.22], [7.41, 9.37, 1.8], [1.73, 1.85, 6.5], [8.78, 2.25, 3.4], [2.61, 0.88, 4.41]], "Hf": [[8.2, 4.06, 6.61], [2.69, 9.04, 3.37], [0.03, 6.08, 6.09], [2.46, 8.0, 7.56], [0.11, 6.25, 3.03], [6.74, 8.4, 4.44], [9.9, 9.82, 0.68], [4.28, 5.92, 0.49], [9.22, 10.52, 3.7], [8.07, 9.33, 7.06], [6.95, 1.17, 5.58], [4.2, 5.71, 6.04], [1.12, 5.27, 10.67], [5.9, 5.17, 8.58], [8.18, 3.33, 0.93], [5.48, 10.48, 8.68], [1.16, 0.83, 10.21], [3.55, 0.58, 1.7]]}}, "density": {"method": "The volume that VASP's r²SCAN gave after the learned potential's quench.", "known_error": "Against 31 measured amorphous metals it was 3% high on average, and its root-mean-square error in a change was 9%.", "g_per_cm3": 10.4}}